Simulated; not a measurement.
{"formula": "LaAsO4", "space_group": "I4_1/a", "property": "phonon spectrum", "method": {"name": "harmonic phonons by finite displacements in r²SCAN", "program": "The DFT code for the forces and phonopy 4.13 for the interpolation, with our own scripts for the force constants and sums", "known_error": "In our tests of r²SCAN on insulators without moments, the highest optical frequency at Γ, without any longitudinal shift, was typically 1.3% from the measured one (91 crystals) and the entropy at 298 K 1.2% (62), with nine in ten within about 6 and 4%, but one soft polar mode was 30% too low."}, "notes": ["The force constants are from frozen waves at 4 distinct wavevectors, on a superlattice that is at least 10 Å across.", "The LO–TO splitting is from Born charges and ε∞ found by perturbation theory with r²SCAN.", "The optical frequencies at Γ are without the shift of the longitudinal modes.", "The sums over the modes are given whether or not the crystal survives to each temperature, and leave out anharmonicity and thermal expansion.", "An instability between the calculated wavevectors could be missed, as could a weak one to a uniform strain.", "The Debye temperature is that of a Debye spectrum with the same mean frequency, and can lie far from the usual one, which rests on the sound waves.", "The dispersion's lines are in the reciprocal axes of the conventional cell, and run from Γ up to the wave that doubles the primitive cell. A point with * is interpolated, which is least sure for the lowest branches, and can make a real mode imaginary. At ζ = 0 the longitudinal modes have their shift for that direction.", "Wavevectors q are in the reciprocal axes of the conventional cell.", "The remaining notes are on the crystal's structure and ground state.", "A real form can lie above another if it is made at high pressure or temperature. DFT can also misrank two forms, as r²SCAN puts rutile above anatase, and hcp Co above bcc.", "The gap in r²SCAN is typically 20 to 30% too narrow, by our tests."], "caution": "The crystal's structure or ground state is in some doubt; see the notes after the results.", "values": {"has_imaginary_modes": false, "highest_frequency_cm-1": 882, "optical_frequencies_at_gamma_cm-1": [112, 112, 128, 135, 135, 162, 166, 166, 197, 208, 221, 221, 270, 270, 270, 311, 335, 362, 378, 378, 420, 420, 441, 449, 453, 761, 775, 775, 779, 779, 779, 821, 830], "highest_longitudinal_frequency_at_gamma_cm-1": 882, "frequencies_at_zone_boundary_cm-1": {"q = (0, 0, 1)": [74, 74, 86, 86, 128, 128, 143, 143, 160, 160, 171, 171, 212, 212, 233, 233, 270, 270, 353, 353, 380, 380, 396, 396, 424, 424, 481, 481, 775, 775, 780, 780, 812, 812, 833, 833], "q = (1/2, 1/2, 0)": [82, 82, 95, 95, 128, 128, 143, 143, 184, 184, 193, 193, 200, 200, 251, 251, 262, 262, 323, 323, 352, 352, 414, 414, 435, 435, 453, 453, 760, 760, 788, 788, 821, 821, 828, 828], "q = (1/2, 0, 1/2)": [88, 96, 98, 103, 120, 144, 146, 162, 175, 176, 180, 189, 197, 222, 225, 253, 265, 288, 326, 328, 362, 373, 387, 421, 424, 434, 461, 462, 758, 760, 781, 785, 795, 825, 827, 870]}, "dispersion_cm-1": {"(ζ, 0, 0)": {"ζ = 0": [0, 0, 0, 112, 112, 128, 135, 162, 166, 166, 175, 197, 208, 221, 260, 270, 270, 270, 311, 335, 362, 378, 420, 420, 441, 441, 449, 453, 761, 775, 779, 779, 779, 821, 830, 882], "ζ = 1/2*": [86, 87, 106, 111, 119, 137, 154, 156, 161, 175, 189, 192, 204, 220, 223, 254, 264, 282, 327, 331, 362, 374, 385, 420, 423, 434, 459, 465, 759, 760, 781, 785, 795, 825, 828, 870], "ζ = 1": [74, 74, 86, 86, 128, 128, 143, 143, 160, 160, 171, 171, 212, 212, 233, 233, 270, 270, 353, 353, 380, 380, 396, 396, 424, 424, 481, 481, 775, 775, 780, 780, 812, 812, 833, 833]}, "(ζ, ζ, 0)": {"ζ = 0": [0, 0, 0, 112, 112, 128, 135, 162, 166, 166, 175, 197, 208, 221, 260, 270, 270, 270, 311, 335, 362, 378, 420, 420, 441, 441, 449, 453, 761, 775, 779, 779, 779, 821, 830, 882], "ζ = 1/4*": [55, 69, 102, 114, 119, 126, 155, 156, 169, 172, 184, 186, 216, 231, 232, 246, 261, 286, 315, 332, 345, 385, 394, 419, 437, 440, 452, 454, 760, 766, 780, 786, 791, 823, 827, 869], "ζ = 1/2": [82, 82, 95, 95, 128, 128, 143, 143, 184, 184, 193, 193, 200, 200, 251, 251, 262, 262, 323, 323, 352, 352, 414, 414, 435, 435, 453, 453, 760, 760, 788, 788, 821, 821, 828, 828]}, "(0, 0, ζ)": {"ζ = 0": [0, 0, 0, 112, 112, 128, 135, 135, 166, 166, 197, 208, 210, 221, 221, 270, 270, 270, 335, 352, 362, 378, 378, 420, 420, 449, 453, 497, 775, 775, 779, 779, 779, 821, 830, 849], "ζ = 1/2*": [44, 44, 79, 103, 103, 133, 133, 142, 161, 161, 184, 195, 217, 217, 217, 258, 270, 270, 342, 361, 365, 379, 379, 422, 422, 427, 467, 492, 775, 775, 779, 779, 790, 825, 826, 844], "ζ = 1": [74, 74, 86, 86, 128, 128, 143, 143, 160, 160, 171, 171, 212, 212, 233, 233, 270, 270, 353, 353, 380, 380, 396, 396, 424, 424, 481, 481, 775, 775, 780, 780, 812, 812, 833, 833]}}, "density_of_states": {"bin_width_cm-1": 50, "percent_of_modes": [1, 6, 12, 15, 9, 7, 6, 6, 10, 5, 0, 0, 0, 0, 0, 13, 8, 2]}, "mean_frequency_cm-1": 374, "mean_frequency_by_element_cm-1": {"La": 135, "As": 330, "O": 444}, "debye_temperature_of_the_mean_frequency_K": 717, "widest_gap_cm-1": 255, "branch_groups": [{"branches": 18, "range_cm-1": [0, 288], "kinetic_energy_percent": {"O": 46, "La": 33, "As": 21}}, {"branches": 10, "range_cm-1": [311, 497], "kinetic_energy_percent": {"O": 88, "As": 11}}, {"branches": 8, "range_cm-1": [752, 882], "kinetic_energy_percent": {"O": 85, "As": 14}}], "zero_point_energy_meV_per_atom": 69.5, "vibrational_free_energy_meV_per_atom": {"50 K": 69, "100 K": 68, "200 K": 58, "298 K": 41, "600 K": -48, "1000 K": -220}, "vibrational_entropy_J_per_K_mol_atoms": {"50 K": 1.4, "100 K": 5.3, "200 K": 13.5, "298 K": 20.3, "600 K": 35.0, "1000 K": 47.0}, "isochoric_heat_capacity_J_per_K_mol_atoms": {"50 K": 3.2, "100 K": 8.6, "200 K": 15.1, "298 K": 18.7, "600 K": 22.8, "1000 K": 24.1}, "isochoric_specific_heat_at_298_K_J_per_g_K": 0.403, "mean_on_site_force_constant_N_per_m": {"La": 184, "As": 752, "O": 243}, "rms_displacement_along_one_axis_at_298_K_Å": {"La": 0.072, "As": 0.065, "O": 0.09}, "rms_displacement_along_one_axis_at_0_K_Å": {"La": 0.033, "As": 0.034, "O": 0.058}, "rms_displacement_by_axis_at_298_K_Å": {"La": {"c": 0.067, "perpendicular to c": 0.074}, "As": {"c": 0.069, "perpendicular to c": 0.062}, "O": {"c": 0.091, "perpendicular to c": 0.09}}}, "structure": {"origin_choice": 2, "cell": {"a": 5.189, "c": 11.881}, "sites": [["La", "4a", 0, 0.25, 0.125], ["As", "4b", 0, 0.25, 0.625], ["O", "16f", 0.129, 0.0061, 0.7014]], "relaxed_in": "r²SCAN", "starting_structure": "a calculated one from the Materials Project"}, "ground_state": {"method": "r²SCAN", "program": "dft", "energy_above_hull_meV_per_atom": 8, "magnetic_order": "none"}, "notes_on_the_results": {"notes": ["The zone's boundary is listed only where a wave doubles the cell. The softest mode there has 74% of its kinetic energy on La, 13% on As and 12% on O, and moves the atoms mostly perpendicular to c. La moves furthest.", "The remaining notes are on the crystal's structure and ground state.", "The crystal lies 8 meV per atom above another structure of this formula, one from the Materials Project in space group P2_1/c."]}, "run_times": {"this_property": ["r²SCAN single point, 43 runs: from 7 s (12 atoms, 72 k-points) to 50 s (24 atoms, 36 k-points) on 4 vCPUs (AMD EPYC), summing to 22 min.", "r²SCAN DFPT permittivity and Born charges with their ground state (12 atoms, 75 k-points, further k-points of its own for the field's response): 8 s on 16 vCPUs (AMD EPYC).", "phonopy, phonon spectrum and thermal properties from given force constants (12 atoms): 16 s on 4 vCPUs (Intel Xeon).", "phonopy, phonon density of states from given force constants (12 atoms): 7 s on 4 vCPUs (Intel Xeon).", "phonopy, phonon dispersion from given force constants (12 atoms): 2 s on 4 vCPUs (Intel Xeon).", "Together these used 90 vCPU-minutes."]}}